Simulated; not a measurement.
{"formula": "Tl2CoF6", "space_group": "C2/m", "property": "relaxed structure and formation energy", "method": {"name": "r²SCAN+U (U = 2.3 eV on Co)", "program": "our DFT code", "known_error": "On oxides and halides with a U in our tests, it missed measured formation enthalpies by 0.03 eV per atom and volumes by 1% on average. Its competing phases and elements may have used any of our builds. Put on one zero, their energies agreed within 0.13 meV per atom in nine of ten, but about one magnetic run in fifty ended in another state."}, "notes": ["A learned potential took the relaxation's first steps, and DFT finished it. No distortion of lower symmetry was looked for, except any that an order of spins or orbitals brings, so the crystal may be unstable against one.", "The values with spin–orbit coupling rest on a further run, with no atom moved and the spins started along c. All the others leave it out. In our tests on six compounds, our DFT code and VASP differed by 0.01 eV per atom on average in the coupling's effect on the formation energy.", "The hull is built from a list of measured and predicted phases of these elements, in the same method. Most of those were relaxed by a learned potential and then loosely by DFT, which in a few left the potential's cell as it was.", "The energies of the metals with a U, and of O₂, F₂ and Cl₂, each have a shift that is fitted to measured formation enthalpies.", "In our tests on fluorides of Cr and Co, the method favoured the metal's higher valence by about 0.2 eV per metal atom, which bears on the energy above the hull.", "The states at the Fermi level are averaged over about 0.1 eV.", "A label such as F1 counts that element's sites, in the structure's order.", "The formation energy is relative to hcp Tl, Co's fitted energy and F₂'s fitted energy.", "r²SCAN+U can choose the wrong magnetic order, or give one to a crystal that really has none.", "With a U, an order of the d orbitals can distort a crystal far more than it really does."], "caution": "Some of these results are doubtful; see the notes after them.", "structure": {"cell": {"a": 9.793, "b": 5.528, "c": 4.756, "beta": 103.09}, "sites": [["Tl", "4i", 0.3488, 0, 0.32], ["Co", "2a", 0, 0, 0], ["F", "4i", 0.1039, 0, 0.7254], ["F", "8j", 0.1348, 0.2446, 0.1965]], "relaxed_in": "r²SCAN+U (U = 2.3 eV on Co)", "before_relaxation": {"source": "a calculated one from the Open Quantum Materials Database", "space_group": "P-3m1", "cell": {"a": 5.569, "c": 4.493}, "sites": [["Tl", "2d", "1/3", "2/3", 0.2934], ["Co", "1a", 0, 0, 0], ["F", "6i", 0.1577, 0.8423, 0.775]]}}, "values": {"formation_energy_eV_per_atom": -1.982, "energy_above_hull_meV_per_atom": 160, "band_gap_eV": 0.0, "states_at_fermi_level_per_eV_per_atom": 0.25, "unenhanced_sommerfeld_coefficient_mJ_per_K2_per_mol_of_atoms": 0.6, "density_g_per_cm3": 7.7, "volume_Å3_per_atom": 13.93, "magnetic_order": "antiferromagnetic", "kind_of_order_is_decided_in_this_method": true, "net_moment_μB_per_formula_unit": 0.0, "formation_energy_with_spin_orbit_eV_per_atom": -1.944, "band_gap_with_spin_orbit_eV": 0.0, "states_at_fermi_level_with_spin_orbit_per_eV_per_atom": 0.25, "dimensions_of_bonding": 3, "is_polar": false, "nearest_neighbours_Å": {"Co–F": 1.83, "Tl–F": 2.45}, "neighbours": {"Tl": "8 F at 2.45 to 2.87 Å and 1 Tl at 3.07 Å [3 more F at 3.27 to 3.31 Å]", "Co": "6 F (2 at 1.83 and 4 at 1.97 Å) [CoF₆ octahedron, angles 85 to 95°]", "F1": "1 Co at 1.83 Å and 2 Tl at 2.82 Å", "F2": "1 Co at 1.97 Å and 3 Tl (1 at 2.45, 1 at 2.67 and 1 at 2.87 Å)"}, "shortest_distances_of_other_pairs_Å": {"Tl–Co": 3.41}, "lowest_mixture_of_other_formulas": [{"formula": "TlF2", "space_group": "C2/c", "share_of_atoms": 0.667, "formation_energy_eV_per_atom": -2.032, "structure_is_from": "OQMD"}, {"formula": "CoF2", "space_group": "P4_2/mnm", "share_of_atoms": 0.333, "formation_energy_eV_per_atom": -2.363, "structure_is_from": "the Materials Project"}], "energy_above_that_mixture_meV_per_atom": 160}, "notes_on_the_results": {"notes": ["The crystal's relaxation began in space group P-3m1 with 9 atoms in the primitive cell, and didn't keep that symmetry.", "Through its 8 F, Tl shares edges with 6 Tl and 3 Co, and corners with 2 Tl and 2 Co. Through its 6 F, Co shares edges with 6 Tl, and corners with 4 Tl.", "Another structure of this formula, one from OQMD in space group C2/m too but with its atoms arranged differently, lies 13 meV per atom above the crystal.", "Occupations of the d shells' natural orbitals, out of 1 for each spin, with U = 2.3 eV on Co: Co, majority 1.00 × 3, 0.99 × 2 and minority 0.99, 0.32, 0.18, 0.15, 0.13.", "The electrons with a U may settle in several states, and this is the lowest that a search found in this cell. The orbitals with a U have less symmetry than the starting structure, and the atoms were free to follow.", "It has no gap, as the valence and conduction bands overlap, by at least 0.46 eV.", "With spin–orbit coupling it has no gap, as the valence and conduction bands overlap by at least 0.47 eV. Without it there is none, as they overlap by at least 0.46 eV. The two overlaps come from different k-points, so a change in them needn't all be the coupling's.", "The crystal comes out as a metal with its U, which suits insulators: a U favours moments, and an order of charges or orbitals that would open a gap can be missed."]}, "run_times": {"relaxation_and_ground_state": ["The learned potential PET-OMat, first guess at the structure, which DFT may not use (9 atoms): 7 s on 4 vCPUs (Intel Xeon).", "Our DFT code, r²SCAN+U single point (9 atoms, 80 k-points, spin-polarised): 8 s on 4 vCPUs (AMD EPYC).", "Our DFT code, r²SCAN+U search for the lowest filling of the orbitals, 4 runs (spin-polarised, light settings): from 26 s (18 atoms, 12 k-points) to 3.1 min (9 atoms, 36 k-points) on 4 vCPUs, summing to 6.8 min.", "Our DFT code, r²SCAN+U single point, 17 runs: from 6 s (9 atoms, 180 k-points, light settings) to 53 s (9 atoms, 288 k-points, spin-polarised, light settings) on 4 vCPUs, summing to 5.5 min.", "Our DFT code, r²SCAN+U single point, 47 runs (spin-polarised): from 5 s (9 atoms, 180 k-points, light settings) to 41 s (36 atoms, 48 k-points, light settings) on 16 vCPUs, summing to 11 min.", "Our DFT code, r²SCAN+U relaxation, 16 runs (spin-polarised): from 27 s (9 atoms, 864 k-points, 2 steps) to 4.2 min (18 atoms, 168 k-points, 26 steps) on 16 vCPUs, summing to 25 min.", "Our DFT code, r²SCAN+U single point with band energies, 2 runs (18 atoms, 360 k-points, spin-polarised): 71 s (bands at 30 k-points) and 82 s (bands at 454 k-points) on 16 vCPUs (Intel Xeon).", "Our DFT code, r²SCAN+U single point with density of states (18 atoms, 72 k-points, 576-point k-mesh for the density of states, spin-polarised): 45 s on 16 vCPUs (Intel Xeon).", "Our DFT code, r²SCAN+U+SOC single point with density of states (18 atoms, 72 k-points, 576-point k-mesh for the density of states): 3.8 min on 16 vCPUs (Intel Xeon).", "Our DFT code, r²SCAN+U+SOC single point with band energies (18 atoms, 72 k-points, bands at 15 k-points): 85 s on 16 vCPUs (Intel Xeon).", "Together these used 13 vCPU-hours."]}}